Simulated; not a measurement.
{"formula": "Nb5N6", "space_group": "P6_3/mcm", "property": "surface energy and work function", "of": {"face": "(1 0 -1 2)", "termination": "N, with Nb at 0.27 Å, N at 0.50 Å and Nb at 0.80 Å beneath it as cut"}, "method": {"name": "r²SCAN on a slab", "program": "dft", "known_error": "In our r²SCAN tests, work functions were 0.2 eV too low on average and up to 0.7 (37 faces of 16 crystals), and five elements' mean surface energies within 21% of measurement; compounds' are untested."}, "notes": ["The surface stress is rough: in our test on one face of a metal, it went from 0.8 to 1.9 N/m with the mesh and the thickness.", "The cut breaks 30.7 Nb–Nb (3.01 to 3.14 Å) and 22.3 Nb–N (2.14 to 2.19 Å) bonds per nm², for the two new faces together.", "The slab is bare and stoichiometric. A learned potential (PET-OMat) chose its cut and starting positions, from which r²SCAN relaxed it. A reconstruction may have been missed, and no other thickness was tried."], "values": {"surface_energy_J_per_m2": 1.98, "work_function_eV": 3.36, "tensile_surface_stress_averaged_over_directions_N_per_m": 0.5, "outer_atoms_move_out_from_slab_middle_A": {"N": -0.05}}, "structure": {"cell": {"a": 5.21, "c": 10.405}, "sites": [["Nb", "4d", "1/3", "2/3", 0], ["Nb", "6g", 0.3244, 0, 0.25], ["N", "12k", 0.3414, 0, 0.6221]], "relaxed_in": "r²SCAN", "starting_structure": "a measured one from the Crystallography Open Database", "slab": {"atoms": 66, "thickness_A": 10.2, "surface_cell": {"a": 5.21, "b": 13.77, "gamma": 90.0}}}, "ground_state": {"method": "r²SCAN", "program": "dft", "energy_above_hull_meV_per_atom": 0, "magnetic_order": "none"}, "run_times": {"this_property": ["The learned potential PET-OMat, first guess at the structure, which DFT may not use (22 atoms): 9 s on 4 vCPUs (Intel Xeon).", "The learned potential PET-OMat, screening and relaxations of candidate slabs, 4 runs: from 39 s (at most 112 atoms, 1 face) to 2.3 min (at most 200 atoms, 3 faces) on 16 vCPUs (Intel Xeon), summing to 5.8 min.", "r²SCAN relaxation in a fixed cell, 4 runs (cell with vacuum): from 56 s (22 atoms, 49 k-points, 6 steps) to 13 min (66 atoms, 28 k-points, 7 steps) on 16 vCPUs, summing to 32 min.", "r²SCAN single point, 7 runs: from 12 s (22 atoms, 847 k-points) to 8.3 min (66 atoms, 66 k-points, cell with vacuum) on 16 vCPUs, summing to 19 min.", "Together these used 15 vCPU-hours.", "These runs were for 4 cuts of its faces together."]}}